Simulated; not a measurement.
{"formula": "RhPd2Zn5", "space_group": "I4/mmm", "property": "relaxed structure and formation energy", "method": {"name": "r²SCAN", "program": "dft", "known_error": "On alloys and other crystals with few anions or none in our tests, it missed measured formation enthalpies by 0.05 eV per atom and volumes by 1.5% on average. Its competing phases and elements may have used any of our builds. Put on one zero, their energies agreed within 0.13 meV per atom in nine of ten, but about one magnetic run in fifty ended in another state."}, "notes": ["A learned potential took the relaxation's first steps, and DFT finished it. No distortion of lower symmetry was looked for, except any that an order of spins or orbitals brings, so the crystal may be unstable against one.", "The hull is built from a list of measured and predicted phases of these elements, in the same method. Most of those were relaxed by a learned potential and then loosely by DFT, which in a few left the potential's cell as it was.", "In our tests the cohesive energies of 22 transition metals missed by 0.4 eV per atom on average, and a compound carries its elements' errors in proportion.", "The states at the Fermi level are averaged over about 0.1 eV.", "A label such as Zn1 counts that element's sites, in the structure's order.", "The formation energy is relative to fcc Rh, fcc Pd (ferromagnetic in r²SCAN, unlike the real metal; the moments lower that metal by about 10 meV per Pd atom) and hcp Zn.", "Our list of phases has no other structure of this formula, so none was compared."], "structure": {"cell": {"a": 3.883, "c": 14.625}, "sites": [["Rh", "2a", 0, 0, 0], ["Pd", "4e", 0, 0, 0.246], ["Zn", "2b", 0, 0, 0.5], ["Zn", "8g", 0, 0.5, 0.1269]], "relaxed_in": "r²SCAN", "before_relaxation": {"source": "a calculated one from the Alexandria database", "space_group": "I4/mmm", "cell": {"a": 3.932, "c": 14.817}, "sites": [["Rh", "2a", 0, 0, 0], ["Pd", "4e", 0, 0, 0.2461], ["Zn", "2b", 0, 0, 0.5], ["Zn", "8g", 0, 0.5, 0.1272]]}}, "values": {"formation_energy_eV_per_atom": -0.451, "energy_above_hull_meV_per_atom": 40, "cohesive_energy_eV_per_atom": 3.08, "band_gap_eV": 0.0, "states_at_fermi_level_per_eV_per_atom": 0.23, "unenhanced_sommerfeld_coefficient_mJ_per_K2_per_mol_of_atoms": 0.55, "density_g_per_cm3": 9.68, "volume_Å3_per_atom": 13.78, "magnetic_order": "none", "dimensions_of_bonding": 3, "is_polar": false, "nearest_neighbours_Å": {"Pd–Zn": 2.61, "Rh–Zn": 2.69, "Zn–Zn": 2.69}, "neighbours": {"Rh": "12 Zn (8 at 2.69 and 4 at 2.75 Å) [cuboctahedron]", "Pd": "8 Zn (4 at 2.61 and 4 at 2.69 Å) and 4 Pd at 2.75 Å [cuboctahedron]", "Zn1": "8 Zn at 2.69 Å and 4 Rh at 2.75 Å [cuboctahedron]", "Zn2": "4 Pd (2 at 2.61 and 2 at 2.69 Å), 2 Rh at 2.69 Å and 6 Zn (2 at 2.69 and 4 at 2.75 Å) [cuboctahedron]"}, "shortest_distances_of_other_pairs_Å": {"Rh–Pd": 3.6, "Rh–Rh": 3.88}, "lowest_mixture_of_other_formulas": [{"formula": "PdZn", "space_group": "P4/mmm", "share_of_atoms": 0.5, "formation_energy_eV_per_atom": -0.596, "structure_is_from": "the Materials Project"}, {"formula": "RhZn3", "space_group": "I4/mmm", "share_of_atoms": 0.5, "formation_energy_eV_per_atom": -0.386, "structure_is_from": "Alexandria"}], "energy_above_that_mixture_meV_per_atom": 40}, "notes_on_the_results": {"notes": ["No lower state came from starting with parallel or opposed spins."]}, "run_times": {"relaxation_and_ground_state": ["The learned potential PET-MAD, first guess at the structure, which DFT may not use (8 atoms): 12 s on 4 vCPUs (AMD EPYC).", "r²SCAN single point, 9 runs: from 7 s (8 atoms, 400 k-points, light settings) to 24 s (16 atoms, 196 k-points, spin-polarised, light settings) on 4 vCPUs (AMD EPYC), summing to 1.7 min.", "r²SCAN single point, 2 runs (16 atoms, spin-polarised, light settings): 11 s (200 k-points) and 20 s (288 k-points) on 16 vCPUs (AMD EPYC).", "r²SCAN relaxation (8 atoms, 400 k-points, 6 steps): 17 s on 4 vCPUs (AMD EPYC).", "r²SCAN relaxation (8 atoms, 800 k-points, 5 steps): 11 s on 16 vCPUs (AMD EPYC).", "r²SCAN single point with band energies (8 atoms, 400 k-points, bands at 184 k-points): 19 s on 4 vCPUs (AMD EPYC).", "Together these used 21 vCPU-minutes."]}}